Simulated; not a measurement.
{"formula": "Hf6ZnSn2", "space_group": "P-62m", "property": "relaxed structure and formation energy", "method": {"name": "r²SCAN", "program": "dft", "known_error": "On alloys and other crystals with few anions or none in our tests, it missed measured formation enthalpies by 0.05 eV per atom and volumes by 1.5% on average. Its competing phases and elements may have used any of our builds. Put on one zero, their energies agreed within 0.13 meV per atom in nine of ten, but about one magnetic run in fifty ended in another state."}, "notes": ["A learned potential took the relaxation's first steps, and DFT finished it. No distortion of lower symmetry was looked for, except any that an order of spins or orbitals brings, so the crystal may be unstable against one.", "The values with spin–orbit coupling rest on a further run, with no atom moved. All the others leave it out.", "The hull is built from a list of measured and predicted phases of these elements, in the same method. Most of those were relaxed by a learned potential and then loosely by DFT, which in a few left the potential's cell as it was.", "In our tests the cohesive energies of 22 transition metals missed by 0.4 eV per atom on average, and a compound carries its elements' errors in proportion.", "The states at the Fermi level are averaged over about 0.1 eV.", "A label such as Hf1 counts that element's sites, in the structure's order.", "The formation energy is relative to hcp Hf, hcp Zn and grey Sn.", "Our list of phases has no other structure of this formula, so none was compared.", "r²SCAN puts grey tin, the reference for Sn, about 0.1 eV per atom too far below white tin, the metal (against the real difference in Mehl et al., arXiv:2010.07168). So a metal's formation energy can be about 0.1 eV too high for each Sn atom, as our fit to measured intermetallics also finds, with a wide scatter. That changes its energy above the hull only where elemental Sn is a competing phase."], "structure": {"cell": {"a": 7.669, "c": 3.75}, "sites": [["Hf", "3f", 0.3969, 0, 0], ["Hf", "3g", 0.7535, 0, 0.5], ["Zn", "1a", 0, 0, 0], ["Sn", "2d", "1/3", "2/3", 0.5]], "relaxed_in": "r²SCAN", "before_relaxation": {"source": "a calculated one from the Alexandria database", "space_group": "P-62m", "cell": {"a": 7.727, "c": 3.737}, "sites": [["Hf", "3f", 0.3956, 0, 0], ["Hf", "3g", 0.7517, 0, 0.5], ["Zn", "1a", 0, 0, 0], ["Sn", "2d", "1/3", "2/3", 0.5]]}}, "values": {"formation_energy_eV_per_atom": -0.329, "energy_above_hull_meV_per_atom": 0, "cohesive_energy_eV_per_atom": 5.46, "band_gap_eV": 0.0, "states_at_fermi_level_per_eV_per_atom": 0.69, "unenhanced_sommerfeld_coefficient_mJ_per_K2_per_mol_of_atoms": 1.64, "density_g_per_cm3": 11.94, "volume_Å3_per_atom": 21.22, "magnetic_order": "none", "formation_energy_with_spin_orbit_eV_per_atom": -0.331, "band_gap_with_spin_orbit_eV": 0.0, "states_at_fermi_level_with_spin_orbit_per_eV_per_atom": 0.7, "dimensions_of_bonding": 3, "is_polar": false, "nearest_neighbours_Å": {"Hf–Zn": 2.66, "Hf–Sn": 2.95}, "neighbours": {"Hf1": "4 Sn at 3.01 Å, 1 Zn at 3.04 Å and 8 Hf (4 at 3.26, 2 at 3.32 and 2 at 3.75 Å)", "Hf2": "2 Zn at 2.66 Å (90° apart), 2 Sn at 2.95 Å and 10 Hf (8 at 3.26 to 3.32 and 2 at 3.75 Å)", "Zn": "9 Hf (6 at 2.66 and 3 at 3.04 Å) [tricapped trigonal prism]", "Sn": "9 Hf (3 at 2.95 and 6 at 3.01 Å)"}, "shortest_distances_of_other_pairs_Å": {"Zn–Zn": 3.75, "Sn–Sn": 3.75}, "lowest_mixture_of_other_formulas": [{"formula": "Hf5Sn3", "space_group": "P6_3/mcm", "share_of_atoms": 0.593, "formation_energy_eV_per_atom": -0.433, "structure_is_from": "the Materials Project"}, {"formula": "Hf2Zn", "space_group": "I4/mmm", "share_of_atoms": 0.333, "formation_energy_eV_per_atom": -0.202, "structure_is_from": "the Materials Project"}, {"formula": "Hf", "share_of_atoms": 0.074}], "energy_above_that_mixture_meV_per_atom": -5}, "notes_on_the_results": {"notes": ["No lower state came from starting with parallel or opposed spins."]}, "run_times": {"relaxation_and_ground_state": ["The learned potential PET-MAD, first guess at the structure, which DFT may not use (9 atoms): 13 s on 4 vCPUs (AMD EPYC).", "r²SCAN single point, 10 runs (9 atoms): from 17 s (250 k-points, light settings) to 59 s (250 k-points, spin-polarised, light settings) on 4 vCPUs (AMD EPYC), summing to 6.0 min.", "r²SCAN single point, 2 runs (18 atoms, spin-polarised, light settings): 20 s (5×5×5 k-mesh) and 51 s (180 k-points) on 16 vCPUs (AMD EPYC).", "r²SCAN relaxation (9 atoms, 250 k-points, 5 steps): 37 s on 4 vCPUs (AMD EPYC).", "r²SCAN single point with band energies (9 atoms, 275 k-points, bands at 132 k-points): 14 s on 16 vCPUs (AMD EPYC).", "r²SCAN single point with density of states (9 atoms, 128 k-points, 1,024-point k-mesh for the density of states): 33 s on 4 vCPUs (AMD EPYC).", "r²SCAN+SOC single point with density of states (9 atoms, 128 k-points, 1,024-point k-mesh for the density of states): 42 s on 16 vCPUs (AMD EPYC).", "Together these used 64 vCPU-minutes."]}}